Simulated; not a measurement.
{"formula": "Nd4Cu(TeO3)5Cl3", "space_group": "C2", "property": "effective masses", "method": {"name": "r²SCAN without spin–orbit coupling or phonons, as the bare bands' conductivity masses, averaged over each edge's carriers at 300 K", "program": "Our DFT code and BoltzTraP2 26.3.1"}, "notes": ["A carrier's mass is the harmonic mean over directions.", "The distance to the next band is the least at one k-point, among the states within 0.1 eV of the edge.", "A density-of-states mass gives the effective density of states at 300 K, and can lie under the conductivity mass where a band isn't parabolic.", "Spin–orbit coupling on its heavy atoms can change the masses markedly.", "Real 4f levels, which are left out, can lie within the gap, and then take the place of a band edge.", "Values are capped at 50 mₑ. A heavier mass is only rough, and the interpolation's noise can make it far too light.", "Coordinates of k are in the reciprocal axes of the conventional cell.", "The remaining notes are on the crystal's structure and ground state.", "Nd is calculated as trivalent, with its 4f electrons held in the core, so their moment and levels are left out. Its PAW file is pslibrary's, regenerated with an added f projector that was set by agreement with VASP.", "r²SCAN puts Cu's and Ag's filled d levels too high, so such a compound's gap is typically 0.8 to 1.5 eV too narrow, and can close.", "The ground state's values with spin–orbit coupling are our DFT code's without it, plus the changes that VASP finds in r²SCAN, since our DFT code can't add it with our PAW files that hold 4f electrons in the core."], "caution": "Some of these results are doubtful; see the notes after them.", "structure": {"cell": {"a": 23.087, "b": 5.687, "c": 17.774, "beta": 125.01}, "sites": [["Nd", "2a", 0, 0, 0], ["Nd", "2b", 0, 0.0528, 0.5], ["Nd", "4c", 0.0802, 0.4937, 0.1979], ["Nd", "4c", 0.0908, 0.5086, 0.426], ["Nd", "4c", 0.2093, 0.9968, 0.6292], ["Cu", "4c", 0.2063, 0.2722, 0.9103], ["Te", "4c", 0.0042, 0.9647, 0.733], ["Te", "4c", 0.0952, 0.5605, 0.9778], ["Te", "4c", 0.1091, 0.512, 0.6477], ["Te", "4c", 0.192, 0.9587, 0.1865], ["Te", "4c", 0.2039, 0.1013, 0.4113], ["Cl", "4c", 0.0996, 0.4781, 0.8229], ["Cl", "4c", 0.1893, 0.067, 0.7784], ["Cl", "4c", 0.1947, -0.0093, 0.996], ["O", "4c", 0.0129, 0.9029, 0.3828], ["O", "4c", 0.016, 0.4012, 0.594], ["O", "4c", 0.0222, 0.7723, 0.8968], ["O", "4c", 0.0289, 0.3136, 0.9366], ["O", "4c", 0.0568, 0.2239, 0.3006], ["O", "4c", 0.0664, 0.7387, 0.2971], ["O", "4c", 0.0879, 0.6765, 0.0743], ["O", "4c", 0.0946, 0.7598, 0.5661], ["O", "4c", 0.1102, 0.1322, 0.1524], ["O", "4c", 0.1168, 0.288, 0.5741], ["O", "4c", 0.1799, 0.3961, 0.3522], ["O", "4c", 0.1839, 0.2034, 0.4949], ["O", "4c", 0.1883, 0.7202, 0.2574], ["O", "4c", 0.2005, 0.7064, 0.5188], ["O", "4c", 0.2414, 0.6268, 0.7058]], "relaxed_in": "r²SCAN", "starting_structure": "a measured one from the Crystallography Open Database"}, "values": {"electron_mass_mₑ": 2.9, "electron_masses_by_direction_mₑ": {"along b": 1.2, "at 5° from c": 8.3, "at 5° from the normal to the bc plane": 25}, "electron_density_of_states_mass_mₑ": 3.5, "effective_density_of_conduction_states_at_300_K_per_cm3": 1.7e+20, "conduction_bottom_at": "near k = (0, 0.49, 0)", "distance_to_the_next_conduction_band_eV": 0.08, "hole_mass_mₑ": 20, "hole_masses_by_direction_mₑ": {"along b": 6.7, "at 2° from a": "over 50", "at 2° from the normal to the ab plane": "over 50"}, "hole_density_of_states_mass_mₑ": 11, "effective_density_of_valence_states_at_300_K_per_cm3": 8.8e+20, "valence_top_at": "zone-boundary point k = (0, 0, 0.5)", "distance_to_the_next_valence_band_eV": 0.0}, "ground_state": {"method": "r²SCAN", "program": "our DFT code", "energy_above_hull_meV_per_atom": 0, "magnetic_order_without_4f_moments": "none"}, "notes_on_the_results": {"notes": ["Holes, whose edge lies at the zone-boundary point k = (0, 0, 0.5): 6.72 mₑ along b, 540 at 2° from a and over 2900 at 2° from the normal to the ab plane, with a harmonic mean of 19.9. Their density-of-states mass, with all bands and valleys, is 10.7 mₑ. At the edge's own wavevector, the next band lies 0.05 eV lower. Among the states within 0.1 eV of the edge, that vertical distance falls to zero.", "The gap of these bands, 1.66 eV, is well under HSE06's with spin–orbit coupling, 2.89, so their edges may be other states than the real ones, or have other shapes."], "on_the_method": {"known_error": "We have no test on bands as narrow as its holes', whose masses depend strongly on the functional, and whose real carriers often hop as small polarons."}}, "run_times": {"this_property": ["Our DFT code, r²SCAN single point with band energies, 5 runs (56 atoms, 16 k-points): from 31 s (bands at 7 k-points) to 8.0 min (bands at 320 k-points) on 16 vCPUs (AMD EPYC), summing to 18 min.", "BoltzTraP2, band interpolation and Boltzmann transport (56 atoms, 10 bands, 122 irreducible k-points): 3 s on 4 vCPUs (AMD EPYC).", "Together these used 4.7 vCPU-hours."]}}